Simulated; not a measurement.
{"formula": "LaPt5", "space_group": "P6/mmm", "property": "surface energy and work function", "of": {"face": "(1 0 -1 1)", "terminations": ["Pt, with Pt at 0.54 Å and LaPt2 at 1.61 Å beneath it as cut", "Pt, with LaPt2 at 1.07 Å beneath it as cut"]}, "method": {"name": "r²SCAN on a slab", "program": "dft", "known_error": "In our r²SCAN tests, work functions were 0.2 eV too low on average and up to 0.7 (37 faces of 16 crystals), and five elements' mean surface energies within 21% of measurement; compounds' are untested."}, "notes": ["The surface stress is rough: in our test on one face of a metal, it went from 0.8 to 1.9 N/m with the mesh and the thickness.", "The cut breaks 28.7 Pt–Pt (2.70 to 3.13 Å) and 22.9 La–Pt (3.13 to 3.49 Å) bonds per nm², for the two new faces together.", "The slab's two sides differ, so its energy and stress are their means, and any pair of numbers is in the order of the terminations.", "The slab is bare and stoichiometric. A learned potential (PET-OMat) chose its cut and starting positions, from which r²SCAN relaxed it, with its middle held. A reconstruction may have been missed, and no other thickness was tried.", "The values leave out spin–orbit coupling."], "values": {"mean_surface_energy_J_per_m2": 1.84, "work_function_eV": [4.84, 4.39], "mean_tensile_surface_stress_averaged_over_directions_N_per_m": 1.9, "outer_atoms_move_out_from_slab_middle_A": [{"Pt": -0.14}, {"Pt": -0.18}]}, "structure": {"cell": {"a": 5.424, "c": 4.398}, "sites": [["La", "1a", 0, 0, 0], ["Pt", "2c", "1/3", "2/3", 0], ["Pt", "3g", 0.5, 0, 0.5]], "relaxed_in": "r²SCAN", "starting_structure": "a measured one from the Crystallography Open Database", "slab": {"atoms": 30, "thickness_A": 16.1, "surface_cell": {"a": 5.42, "b": 6.98, "gamma": 67.1}}}, "ground_state": {"method": "r²SCAN", "program": "dft", "energy_above_hull_meV_per_atom": 0, "magnetic_order": "none"}, "notes_on_the_results": {"notes": ["Another cut of this face gives 1.81 J/m², as the mean of its two sides.", "Another cut of this face gives 1.84 J/m²."]}, "run_times": {"this_property": ["The learned potential PET-OMat, first guess at the structure, which DFT may not use (6 atoms): 7 s on 4 vCPUs (AMD EPYC).", "The learned potential PET-OMat, screening and relaxations of candidate slabs, 4 runs (at most 112 atoms): from 45 s (1 face) to 2.8 min (12 faces) on 16 vCPUs, summing to 5.2 min.", "r²SCAN relaxation in a fixed cell, 6 runs (cell with vacuum): from 27 s (24 atoms, 49 k-points, 5 steps) to 3.6 min (60 atoms, 21 k-points, 7 steps) on 16 vCPUs (AMD EPYC), summing to 10 min.", "r²SCAN single point, 7 runs: from 21 s (24 atoms, 100 k-points, cell with vacuum) to 2.8 min (60 atoms, 48 k-points, cell with vacuum) on 16 vCPUs (AMD EPYC), summing to 9.6 min.", "r²SCAN single point (6 atoms, 2,100 k-points): 60 s on 4 vCPUs (AMD EPYC).", "r²SCAN single point, 4 runs: from 23 s (6 atoms, 1,500 k-points) to 78 s (12 atoms, 980 k-points) on 4 vCPUs (Intel Xeon), summing to 3.6 min.", "Together these used 6.9 vCPU-hours.", "These runs were for 6 cuts of its faces together."]}}